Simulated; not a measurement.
{"formula": "Cs3ThU2O9", "space_group": "P3m1", "property": "band gap", "method": {"name": "HSE06, without phonons or spin–orbit coupling", "program": "dft", "known_error": "We have no test on such magnets, and in our tests on four magnetic dioxides of actinides HSE06 missed the measured gap by 0.3 eV on average."}, "notes": ["The least direct gap is taken within one spin.", "Spin–orbit coupling, which is left out, splits a partly filled f shell, and may change this gap markedly.", "The remaining notes are on the crystal's structure and ground state.", "The ground state's moments on uranium are the spins alone, without the orbital moments that spin–orbit coupling brings. The real moments on uranium, and their order, may be quite different, or they may vanish.", "r²SCAN+U can choose the wrong magnetic order, or give one to a crystal that really has none.", "With a U, an order of the f orbitals can distort a crystal far more than it really does."], "caution": "The crystal's structure or ground state is in some doubt; see the notes after the results.", "values": {"band_gap_eV": 3.0, "gap_type": "between opposite spins", "valence_top_at": "K", "conduction_bottom_at": "A", "least_direct_gap_eV": 3.04, "least_direct_gap_at": "H", "band_gap_with_spin_orbit_eV": null, "sizes_of_the_largest_moments_within_atomic_spheres_μB": {"U": 0.89}}, "structure": {"cell": {"a": 6.282, "c": 7.692}, "sites": [["Cs", "1a", 0, 0, 0], ["Cs", "1b", "1/3", "2/3", 0.333], ["Cs", "1c", "2/3", "1/3", 0.6652], ["Th", "1a", 0, 0, 0.5021], ["U", "1b", "1/3", "2/3", 0.8353], ["U", "1c", "2/3", "1/3", 0.1615], ["O", "3d", 0.1739, 0.8261, 0.6757], ["O", "3d", 0.5046, 0.4954, 0.0036], ["O", "3d", 0.8228, 0.1772, 0.3192]], "relaxed_in": "r²SCAN+U (U = 1 eV on uranium)", "starting_structure": "a calculated one from the Alexandria database"}, "ground_state": {"method": "r²SCAN+U", "program": "dft", "energy_above_hull_meV_per_atom": 72, "band_gap_eV": 1.53, "band_gap_with_spin_orbit_eV": 1.26, "magnetic_order": "ferromagnetic", "kind_of_order_is_decided_in_this_method": false}, "notes_on_the_results": {"notes": ["The valence top is in the majority spin, and the conduction bottom in the other.", "HSE06 with spin–orbit coupling isn't set up here for magnets. The change that the coupling makes in r²SCAN+U would leave a gap of 2.72 eV, but what it does to this partly filled shell there needn't hold in HSE06.", "The remaining notes are on the crystal's structure and ground state.", "The crystal's relaxation began in space group P-3m1 with 15 atoms in the primitive cell, and didn't keep that symmetry.", "The magnetic order is undecided, since the lowest states are too close to rank with confidence."]}, "run_times": {"this_property": ["HSE06 single point with band energies, 2 runs (15 atoms, 36 k-points, bands at 3 k-points, spin-polarised): 87 s to 3.4 min each on 16 vCPUs.", "PBEsol+U single point, 2 runs (15 atoms, 18 k-points, spin-polarised): 22 to 25 s each on 4 vCPUs (Intel Xeon).", "PBEsol+U search for the lowest filling of the orbitals (15 atoms, 18 k-points, spin-polarised, light settings): 2.5 min on 4 vCPUs (Intel Xeon).", "Together these used 91 vCPU-minutes."]}}